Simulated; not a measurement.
{"formula": "Na4Sr2SiP4", "space_group": "Cc", "property": "refractive index and optical absorption", "method": {"name": "r²SCAN by independent particles, moved to HSE06's gap, without excitons, local fields, phonons or spin–orbit coupling", "program": "dft", "known_error": "In our tests on 54 crystals with direct gaps over 1.2 eV, it missed the refractive index measured below the gap by 3% on average, while Abbe numbers were about a quarter too high, and absorption near the edge was often only half the measured."}, "notes": ["The onsets share the error of HSE06's gap. In our tests on 150 semiconductors to which it gave 1 to 4 eV, HSE06 missed the measured gap by 0.3 eV on average, and was up to about 1 eV too narrow in ionic ones.", "The remaining notes are on the crystal's structure and ground state.", "The gap in r²SCAN is typically 20 to 30% too narrow, by our tests."], "caution": "Some of these results are doubtful; see the notes after them.", "values": {"refractive_index_at_long_wavelengths": 2.54, "electronic_permittivity": 6.43, "refractive_index_at_589_nm": 2.89, "refractive_index_at_589_nm_by_polarisation": {"at 28° from a": 2.85, "at 28° from c": 2.89, "along b": 2.95}, "birefringence_at_long_wavelengths": 0.045, "birefringence_at_589_nm": 0.097, "abbe_number": null, "onset_of_direct_absorption_at_1_per_μm_eV": 1.85, "onset_above_band_gap_eV": 0.21, "onset_of_direct_absorption_at_10_per_μm_eV": 2.84, "direct_absorption_at_589_nm_per_μm": 3.2, "efficiency_of_an_ideal_solar_cell_0.5_μm_thick_by_direct_absorption_percent": 24.0}, "structure": {"cell": {"a": 9.253, "b": 16.032, "c": 7.284, "beta": 90.68}, "sites": [["Na", "4a", 0, 0.0712, 0], ["Na", "4a", 0.0854, 0.4231, 0.5352], ["Na", "4a", 0.0846, 0.2359, 0.699], ["Na", "4a", 0.301, 0.3542, 0.0236], ["Sr", "4a", 0.0038, 0.2608, 0.1962], ["Sr", "4a", 0.2892, 0.0264, 0.6943], ["Si", "4a", 0.2989, 0.1673, 0.3104], ["P", "4a", 0.0884, 0.0985, 0.4012], ["P", "4a", 0.2912, 0.3018, 0.4074], ["P", "4a", 0.2936, 0.1629, 0.9937], ["P", "4a", 0.5001, 0.0969, 0.4147]], "relaxed_in": "r²SCAN", "starting_structure": "a calculated one from the Materials Project"}, "ground_state": {"method": "r²SCAN", "program": "dft", "energy_above_hull_meV_per_atom": 0, "magnetic_order": "none"}, "notes_on_the_results": {"notes": ["Every transition is moved up by 0.36 eV, which makes the least direct gap 1.64 eV, as in HSE06. That is also its band gap.", "The transition across r²SCAN's least direct gap, at Γ, is weak: its Kane energy 2|p|²/m is 0.57 eV, as a mean over polarisations. The first transition at that point whose mean Kane energy is 1 eV or more lies 0.26 eV higher.", "Some polarisation reaches 1 per μm at 1.71 eV, and at 1.89 eV all of them do, a spread of 0.18 eV. The first polarisation lies at 11° from c and the last along b, 90° apart.", "Up to 9 eV, the mean ε₂, smoothed by 0.1 eV, has peaks of 9.2 at 4.3 eV and 9.4 at 5.5 eV.", "Light of 589 nm lies above the direct gap, so the index there is the real part of a complex one, which we haven't tested and which can change fast with the wavelength. The mean index rises by 0.1737 from 656 to 486 nm, for an Abbe number of 10.9, which doesn't count, since the crystal absorbs at or near those wavelengths.", "Sunlight (AM1.5G) offers 24.3 mA/cm² above the band gap of 1.64 eV, of which a film 500 nm thick on a mirror, with no reflection at its front, absorbs 19.5. With only the radiative loss of a perfect absorber with that gap, a film's efficiency would be 24.0%."]}, "run_times": {"this_property": ["HSE06 single point with band energies (22 atoms, 36 k-points, bands at 5 k-points): 40 s on 32 vCPUs (AMD EPYC).", "r²SCAN single point with independent-particle optics (22 atoms, 36 k-points, 199 bands, k·p interpolation between the k-points): 4.9 min on 4 vCPUs (Intel Xeon).", "r²SCAN single point with independent-particle optics (22 atoms, 36 k-points, 1 k-point for the optics, 53 empty bands): 1.8 min on 4 vCPUs (Intel Xeon).", "Together these used 48 vCPU-minutes."]}}